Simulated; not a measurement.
{"formula": "BaAg2Pa2O7", "space_group": "Immm", "property": "refractive index and optical absorption", "method": {"name": "r²SCAN by independent particles, moved to HSE06's gap, without excitons, local fields, phonons or spin–orbit coupling", "program": "dft", "known_error": "In our tests on 54 crystals with direct gaps over 1.2 eV, it missed the refractive index measured below the gap by 3% on average, while Abbe numbers were about a quarter too high, and absorption near the edge was often only half the measured."}, "notes": ["If p, d or f levels of Pa form a band edge, spin–orbit coupling mixes them, which can brighten a weak or forbidden transition, though not one that parity forbids, and can shrink the spread between polarisations. r²SCAN misplaces the f levels of Pa, so the transitions from or to them are unreliable.", "The onsets share the error of HSE06's gap. In our three tests on gaps that end in an empty f level, HSE06 without spin–orbit coupling lay 0 to 1.1 eV above the measured optical gap.", "The remaining notes are on the crystal's structure and ground state.", "Few compounds of Pa have been made, so a missing competing phase is likelier than usual.", "Where empty 5f levels set the gap, that in r²SCAN can be far narrower than a hybrid functional's, and we haven't tested it against measurement.", "With spin–orbit coupling a gap in r²SCAN is usually too narrow, so it needn't be nearer the real one than the gap without."], "caution": "Some of these results are doubtful; see the notes after them.", "values": {"refractive_index_at_long_wavelengths": 2.08, "electronic_permittivity": 4.32, "refractive_index_at_589_nm": 2.15, "refractive_index_at_589_nm_by_polarisation": {"along a": 2.1, "along b": 2.15, "along c": 2.18}, "birefringence_at_long_wavelengths": 0.069, "birefringence_at_589_nm": 0.078, "abbe_number": 20, "onset_of_direct_absorption_at_1_per_μm_eV": 3.18, "onset_above_band_gap_eV": 0.33, "onset_of_direct_absorption_at_10_per_μm_eV": 4.35, "direct_absorption_at_589_nm_per_μm": 0, "efficiency_of_an_ideal_solar_cell_0.5_μm_thick_by_direct_absorption_percent": 3.6}, "structure": {"cell": {"a": 4.347, "b": 4.357, "c": 21.162}, "sites": [["Ag", "4i", 0, 0, 0.2378], ["Ba", "2b", 0, 0.5, 0.5], ["Pa", "4j", 0.5, 0, 0.3945], ["O", "2d", 0.5, 0, 0.5], ["O", "4i", 0, 0, 0.0898], ["O", "4i", 0, 0, 0.409], ["O", "4j", 0.5, 0, 0.2949]], "relaxed_in": "r²SCAN", "starting_structure": "a calculated one from the Alexandria database"}, "ground_state": {"method": "r²SCAN", "program": "dft", "energy_above_hull_meV_per_atom": 68, "magnetic_order": "none"}, "notes_on_the_results": {"notes": ["Every transition is moved up by 1.13 eV, which makes the least direct gap 2.88 eV, as in HSE06. The band gap in HSE06 is 2.86 eV, and without phonons nothing is absorbed between the two.", "The transition across r²SCAN's least direct gap, at Γ, is weak: its Kane energy 2|p|²/m is 0.13 eV, as a mean over polarisations (0.00 along a, 0.00 along b and 0.38 along c). The first transition at that point whose mean Kane energy is 1 eV or more lies 2.59 eV higher.", "Direct absorption that is under 1 per μm, but can still matter in a thick piece, begins at the least direct gap of 2.88 eV.", "Some polarisation reaches 1 per μm at 2.94 eV, and at 3.20 eV all of them do, a spread of 0.26 eV. By axis, it is first reached at 3.19 eV along a, 3.20 eV along b and 2.94 eV along c.", "Up to 10 eV, the mean ε₂, smoothed by 0.1 eV, has peaks of 1.4 at 4.5 eV, 3.9 at 6.1 eV and 5.3 at 9.4 eV.", "Sunlight (AM1.5G) offers 2.7 mA/cm² above the band gap of 2.86 eV, of which a film 500 nm thick on a mirror, with no reflection at its front, absorbs 1.5. With only the radiative loss of a perfect absorber with that gap, a film's efficiency would be 3.6%.", "Spin–orbit coupling, which is left out, narrows the least direct gap by 0.18 eV, and may move the onsets by as much. The Abbe number would be lower, with the edge so near to blue light."]}, "run_times": {"this_property": ["HSE06 single point with band energies (12 atoms, 64 k-points, bands at 4 k-points): 1.8 min on 16 vCPUs (Intel Xeon).", "r²SCAN single point with independent-particle optics (12 atoms, 80 k-points, 40-point k-mesh for the optics, 128 bands, k·p interpolation between the k-points): 85 s on 4 vCPUs (Intel Xeon).", "r²SCAN single point with independent-particle optics (12 atoms, 80 k-points, 1 k-point for the optics, 48 empty bands): 21 s on 4 vCPUs (Intel Xeon).", "Together these used 35 vCPU-minutes."]}}